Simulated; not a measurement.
{"formula": "InAlTe3", "space_group": "Cc", "property": "band gap", "method": {"name": "HSE06, without phonons or spin–orbit coupling, but for the values that name the coupling", "program": "dft", "known_error": "In our tests on 150 semiconductors to which it gave 1 to 4 eV, HSE06 missed the measured gap by 0.3 eV on average, and was up to about 1 eV too narrow in ionic ones."}, "notes": ["HSE06's band edges were sought on its k-mesh, at points where the ground state's bands lie at or near their edges, and where its own levels pointed to a narrower gap. So a place that symmetry doesn't fix is usually taken from those bands, and is only rough.", "The change that spin–orbit coupling makes to the gap is from HSE06 made self-consistent with it.", "In our tests on 16 gaps under 4 eV, HSE06 with the coupling was 0.2 eV narrower than measured on average, and it can be 1 eV narrower in an ionic crystal.", "Coordinates of k are in the reciprocal axes of the conventional cell."], "values": {"band_gap_eV": 1.61, "gap_type": "indirect", "valence_top_at": "Γ", "conduction_bottom_at": "near k = (0.34, 1, −0.33)", "least_direct_gap_eV": 1.86, "least_direct_gap_at": "Γ", "band_gap_with_spin_orbit_eV": 1.43, "least_direct_gap_with_spin_orbit_eV": 1.66}, "structure": {"cell": {"a": 7.405, "b": 13.027, "c": 7.349, "beta": 106.73}, "sites": [["In", "4a", 0, 0.2481, 0], ["Al", "4a", 0.0296, 0.4167, 0.5079], ["Te", "4a", 0.3629, 0.0712, 0.6335], ["Te", "4a", 0.3873, 0.4259, 0.6466], ["Te", "4a", 0.4001, 0.2603, 0.0996]], "relaxed_in": "r²SCAN+rVV10", "starting_structure": "a calculated one, made by putting other elements into a structure from the Materials Project or the Crystallography Open Database and relaxing it with the learned potential PET-OMat"}, "ground_state": {"method": "r²SCAN+rVV10", "program": "dft", "energy_above_hull_meV_per_atom": 0, "band_gap_eV": 1.21, "band_gap_with_spin_orbit_eV": 1.07, "magnetic_order": "none"}, "run_times": {"this_property": ["HSE06 single point with band energies, 2 runs (10 atoms): 23 s (18 k-points, bands at 2 k-points) and 70 s (45 k-points, bands at 6 k-points) on 16 vCPUs (Intel Xeon).", "HSE06+SOC single point with band energies (10 atoms, 18 k-points, bands at 2 k-points): 8.0 min on 32 vCPUs (Intel Xeon).", "Together these used 4.7 vCPU-hours."]}}